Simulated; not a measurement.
{"formula": "BaAl2Te4", "space_group": "P4/nbm", "property": "point defect", "of": {"defect": "Te vacancy"}, "method": {"name": "HSE06 supercell at one k-point, with the atoms held where r²SCAN+rVV10 left them after a search in PBEsol, and corrected for its size", "program": "VASP 6.6.1, with our DFT code for the band gap and the permittivities, and pydefect 0.10.1 for the correction", "known_error": "Seven anion vacancies' levels were 0.5 eV from measured ones on average."}, "notes": ["Charges from +2 to 0 were calculated, in a supercell of 56 atoms whose images lie 13.4 Å apart. There, at one mean-value k-point, away from Γ, VASP relaxed eight defect structures with PBEsol, and then, with r²SCAN+rVV10, the best at each charge that the defect held. A relaxation stops, often at its first step in the second functional, once it is predicted to gain under 4 meV more in the first or 8 meV in the second, and that gain is counted. One that runs out of steps may have up to 50 meV left. The size correction (after Kumagai and Oba) uses a static permittivity of 8.7 to 10.6 by axis.", "Only the nearest neighbours are listed, so longer bonds may be left out.", "The remaining notes are on the crystal's structure and ground state.", "The gap in r²SCAN+rVV10 is typically 20 to 30% too narrow, by our tests.", "With spin–orbit coupling a gap in r²SCAN+rVV10 is usually too narrow, so it needn't be nearer the real one than the gap without."], "caution": "Some of these results are doubtful; see the notes after them.", "values": {"host_band_gap_eV": 2.25, "stable_charges": [2, 0], "further_charges_may_be_stable": true, "transition_levels": [{"charges": "+2/0", "above_valence_band_eV": 0.92, "below_conduction_band_eV": 1.34}]}, "structure": {"origin_choice": 2, "cell": {"a": 8.551, "c": 6.709}, "sites": [["Ba", "2a", 0.25, 0.25, 0], ["Al", "2c", 0.75, 0.25, 0], ["Al", "2d", 0.75, 0.25, 0.5], ["Te", "8m", 0.0821, 0.9179, 0.2513]], "relaxed_in": "r²SCAN+rVV10", "starting_structure": "a measured one from the Crystallography Open Database"}, "ground_state": {"method": "r²SCAN+rVV10", "program": "our DFT code", "energy_above_hull_meV_per_atom": 0, "magnetic_order": "none"}, "notes_on_the_results": {"notes": ["VASP then ran HSE06 on three of the defect's structures and on the perfect cell, with the atoms held. Those are the states that were stable in r²SCAN or might become so, and the hybrid hasn't tested any other charge. The valence-band top is the perfect cell's highest level, moved by r²SCAN's step from its k-point to the true top, and the gap of 2.3 eV is HSE06's by our DFT code. These values leave out spin–orbit coupling, which narrows the ground state's gap by 0.24 eV.", "As the Fermi level rises through the gap, the defect's charge goes from +2 to 0. (+2/0) lies 0.92 eV above the valence-band top and 1.34 eV below the conduction-band bottom. It takes more than one electron at once (negative U), and there the charge +1 lies 0.20 eV higher. No negative state was found to be stable in the gap.", "Counting from the valence-band top, the study from r²SCAN+rVV10's energies, in the same gap, has (+2/0) at 0.81 eV.", "At a charge of +2, one Al atom nearby moves 1.4 Å away from the site, and then has 4 Te at 2.56 to 2.91 Å and 1 Al at 3.04 Å, while one other Al atom moves 1.2 Å away from the site. At a charge of 0, its 2 nearest Al (at first 2.63 Å away) move about 0.25 Å inwards.", "No run was made at a negative charge, since the search stops where PBEsol shows no level of the defect's own for more electrons, so such a state isn't ruled out."]}, "run_times": {"this_property": ["Our DFT code, r²SCAN single point, 2 runs (14 atoms): 11 s (24 k-points) and 13 s (72 k-points) on 4 vCPUs (AMD EPYC).", "Our DFT code, r²SCAN single point with band energies (14 atoms, 24 k-points, bands at 34 k-points): 9 s on 16 vCPUs (AMD EPYC).", "Our DFT code, r²SCAN single point with band energies, 2 runs (14 atoms): 11 s (54 k-points, bands at 4 k-points) and 12 s (24 k-points, bands at 11 k-points) on 4 vCPUs (AMD EPYC).", "Our DFT code, HSE06 single point with band energies (14 atoms, 36 k-points, bands at 1 k-point): 1.8 min on 16 vCPUs (Intel Xeon).", "Our DFT code, r²SCAN DFPT Γ-point phonons, permittivity and Born charges with their ground state (14 atoms, 36 k-points, further k-points of its own for the field's response): 14 min on 4 vCPUs (AMD EPYC 7R32).", "pydefect, finite-size charge corrections, 8 runs: 2 to 4 s each on 4 vCPUs, summing to 23 s.", "Its runs, timed or not, include those on the perfect crystal, and the semilocal search for the defect's structures."]}}